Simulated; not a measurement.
{"formula": "NH4I3", "space_group": "Pnma", "property": "band gap", "method": {"name": "HSE06, without phonons or spin–orbit coupling, but for the values that name the coupling", "program": "dft", "known_error": ""}, "notes": ["HSE06's band edges were sought on its k-mesh, at points where the ground state's bands lie at or near their edges, and where its own levels pointed to a narrower gap. So a place that symmetry doesn't fix is usually taken from those bands, and is only rough.", "The change that spin–orbit coupling makes to the gap is from HSE06 made self-consistent with it.", "Coordinates of k are in the reciprocal axes of the conventional cell."], "values": {"band_gap_eV": 2.58, "gap_type": "indirect", "valence_top_at": "near k = (0.06, 0.37, 0.28)", "conduction_bottom_at": "zone-boundary point k = (0, 0, 0.5)", "least_direct_gap_eV": 2.65, "least_direct_gap_at": "near k = (0.03, 0.16, 0.39)", "band_gap_with_spin_orbit_eV": 2.37, "gap_type_with_spin_orbit": "indirect, but nearly direct", "least_direct_gap_with_spin_orbit_eV": 2.39}, "structure": {"cell": {"a": 10.712, "b": 6.556, "c": 9.499}, "sites": [["N", "4c", 0.1582, 0.25, 0.0189], ["H", "4c", 0.0693, 0.25, 0.0605], ["H", "4c", 0.2223, 0.25, 0.1], ["H", "8d", 0.1698, 0.1217, 0.9579], ["I", "4c", 0.1198, 0.25, 0.5473], ["I", "4c", 0.342, 0.25, 0.3376], ["I", "4c", 0.4172, 0.25, 0.7618]], "relaxed_in": "r²SCAN+rVV10", "starting_structure": "a calculated one from the Materials Project"}, "ground_state": {"method": "r²SCAN+rVV10", "program": "dft", "energy_above_hull_meV_per_atom": 0, "band_gap_eV": 1.97, "band_gap_with_spin_orbit_eV": 1.78, "magnetic_order": "none"}, "run_times": {"this_property": ["HSE06 single point with band energies (32 atoms, 16 k-points, bands at 5 k-points): 32 s on 32 vCPUs (AMD EPYC).", "HSE06 single point with band energies (32 atoms, 8 k-points, bands at 4 k-points): 39 s on 16 vCPUs (Intel Xeon).", "HSE06+SOC single point with band energies (32 atoms, 8 k-points, bands at 4 k-points): 3.6 min on 32 vCPUs (Intel Xeon).", "Together these used 2.4 vCPU-hours."]}}